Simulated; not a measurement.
{"material": "Ge/Zn₀.₉₃₇₅Cd₀.₀₆₂₅Se on Al₀.₁₈₇₅Ga₀.₈₁₂₅As(110)", "family": "junctions between semiconductors of different families", "design": {"substrate": "Al0.1875Ga0.8125As", "face": "110", "first": "Ge", "second": "Zn0.9375Cd0.0625Se"}, "junction": "Ge/Zn₀.₉₃₇₅Cd₀.₀₆₂₅Se on Al₀.₁₈₇₅Ga₀.₈₁₂₅As(110)", "substrate": "Al0.1875Ga0.8125As", "face": "110", "method": "VASP. Each layer is strained to the substrate's lattice and relaxed in r²SCAN+rVV10. Its band edges are HSE06's, plus the shift that spin–orbit coupling gives the valence edge in r²SCAN. A superlattice of the two, relaxed in r²SCAN, lines them up. An alloy's conduction edge is the centre of its lowest unfolded valley. Its valence edge comes from the centre of its cell's three top levels, split again by the standard three-band formula, with its parents' calculated splitting under this strain and the cell's own strength of spin–orbit coupling.", "check_against_measurements": {"summary": "Against 14 measured junctions between families, the barrier for holes missed by 0.38 eV on average and by up to 0.75. Ten have germanium or its tin alloy as one side, six of them from one laboratory, and all ten steps came out too large in size. Only two join a III–V to a II–VI, and both came out about 0.2 eV too small. The other two, with silicon and copper chloride, came out 0.6 eV too small, and silicon-rich layers were left out of these rules after that was seen. Ten were measured on (001), where the offset depends on the interface's make-up, and all were calculated on (110). Barriers for electrons missed by 0.34 on average, their changes were no better than predicting none, and the gaps weren't scored.", "properties": {"barrier for holes": {"bar": "missed, with values 0.38 eV off on average against a bar of 0.34, though its error in a change is 0.17 where predicting no change has 0.49", "least_change_taken_as_resolved": "0.65 eV"}}, "failed": {"barrier for electrons": "an error in a change of 0.34 eV, against a bar of 0.17 and 0.33 for predicting no change"}}, "limits": "The atoms are at rest and the interfaces abrupt. Each layer is taken as coherent and uniform, whether or not it could be grown so. This method's gaps are mostly too small, by up to about 0.3 eV in cubic III–V compounds, 0.5 in cubic II–VI ones and 0.9 in ZnO, so it can close a narrow gap that is really open. Real interfaces between families mix and dope each other, which is left out. Against the centre of the top levels in cells of 256 atoms, in r²SCAN without spin–orbit coupling, an alloy's valence edge was mostly within 0.04 eV, but up to 0.12 too low in alloys of very unlike anions, whose highest, partly localised level lay up to 0.18 above it. The small cell also mixes the valleys, so the conduction edge can lie 0.3 eV above the cell's lowest level, and is then uncertain by about 0.1.", "definition": "A barrier is the step in energy that a carrier meets in passing from the first layer into the second, as the mean of the superlattice's two interfaces. For electrons it is the second layer's conduction edge less the first's, and for holes the first layer's valence edge less the second's.", "barriers_eV": {"HSE06": {"electrons": 0.019, "holes": 1.532}, "HSE06 with spin–orbit coupling": {"electrons": 0.019, "holes": 1.509}}, "alignment_as_calculated": "of type I, with both carriers in the first layer, though its smaller barrier is near enough to zero for the method's error to change the type", "first_layer": {"material": "Ge", "cell": "four atoms", "unstrained_a_by_Vegards_law_A": 5.65, "mean_strain_in_plane_percent": 0.07, "strain_along_growth_axis_percent": 0.01, "mean_tensile_stress_in_plane_GPa": 0.1, "mean_bond_lengths_A": {"Ge–Ge": 2.448}, "band_gap_eV": {"HSE06": 0.8, "HSE06 with spin–orbit coupling": 0.706}, "HSE06_valleys_above_conduction_edge_eV": {"L": [0.0, 0.0, 0.01, 0.01], "Γ": [0.08], "Δ": [0.25, 0.25, 0.25], "X": [0.45, 0.45, 0.44]}, "r2SCAN_splitting_of_top_two_valence_bands_eV": 0.003, "structure_before_relaxing": {"cell_A": [[3.998, 0.0, 0.0], [0.0, 5.654, 0.0], [0.0, 0.0, 3.993]], "symbols": ["Ge", "Ge", "Ge", "Ge"], "positions_A": [[0.0, 0.0, 0.998], [0.0, 1.414, 2.995], [1.999, 2.827, 2.995], [1.999, 4.24, 0.998]]}, "structure_after_relaxing": {"cell_A": [[3.998, 0.0, 0.0], [0.0, 5.654, 0.0], [0.0, 0.0, 3.996]], "symbols": ["Ge", "Ge", "Ge", "Ge"], "positions_A": [[0.0, -0.0, 0.999], [-0.0, 1.414, 2.997], [1.999, 2.827, 2.997], [1.999, 4.241, 0.999]]}}, "second_layer": {"material": "Zn0.9375Cd0.0625Se", "cell": "one special quasirandom structure of 32 atoms", "unstrained_a_by_Vegards_law_A": 5.676, "mean_strain_in_plane_percent": -0.39, "strain_along_growth_axis_percent": 0.3, "mean_tensile_stress_in_plane_GPa": -0.5, "mean_bond_lengths_A": {"Cd–Se": 2.597, "Zn–Se": 2.445}, "band_gap_eV": {"HSE06": 2.351, "HSE06 with spin–orbit coupling": 2.234}, "HSE06_valleys_above_conduction_edge_eV": {"Γ": [0.0], "L": [1.28, 1.28, 1.23, 1.23], "X": [1.46, 1.46, 1.42], "Δ": [1.57, 1.57, 1.53]}, "splitting_of_top_two_valence_bands_from_its_parents_under_this_strain_eV": 0.027, "small_cells_own_highest_level_above_the_valence_edge_eV": -0.001, "structure_before_relaxing": {"cell_A": [[7.996, 0.0, 0.0], [0.0, 11.308, 0.0], [0.0, 0.0, 8.046]], "symbols": ["Zn", "Se", "Zn", "Se", "Zn", "Se", "Zn", "Se", "Zn", "Se", "Zn", "Se", "Zn", "Se", "Zn", "Se", "Zn", "Se", "Zn", "Se", "Zn", "Se", "Zn", "Se", "Zn", "Se", "Zn", "Se", "Zn", "Se", "Cd", "Se"], "positions_A": [[0.0, 0.0, 1.006], [0.0, 1.414, 3.017], [1.999, 2.827, 3.017], [1.999, 4.24, 1.006], [0.0, 0.0, 5.029], [0.0, 1.414, 7.04], [1.999, 2.827, 7.04], [1.999, 4.24, 5.029], [0.0, 5.654, 1.006], [0.0, 7.068, 3.017], [1.999, 8.481, 3.017], [1.999, 9.894, 1.006], [0.0, 5.654, 5.029], [0.0, 7.068, 7.04], [1.999, 8.481, 7.04], [1.999, 9.894, 5.029], [3.998, 0.0, 1.006], [3.998, 1.414, 3.017], [5.997, 2.827, 3.017], [5.997, 4.24, 1.006], [3.998, 0.0, 5.029], [3.998, 1.414, 7.04], [5.997, 2.827, 7.04], [5.997, 4.24, 5.029], [3.998, 5.654, 1.006], [3.998, 7.068, 3.017], [5.997, 8.481, 3.017], [5.997, 9.894, 1.006], [3.998, 5.654, 5.029], [3.998, 7.068, 7.04], [5.997, 8.481, 7.04], [5.997, 9.894, 5.029]]}, "structure_after_relaxing": {"cell_A": [[7.996, 0.0, 0.0], [0.0, 11.308, 0.0], [0.0, 0.0, 8.051]], "symbols": ["Zn", "Se", "Zn", "Se", "Zn", "Se", "Zn", "Se", "Zn", "Se", "Zn", "Se", "Zn", "Se", "Zn", "Se", "Zn", "Se", "Zn", "Se", "Zn", "Se", "Zn", "Se", "Zn", "Se", "Zn", "Se", "Zn", "Se", "Cd", "Se"], "positions_A": [[0.026, 0.036, 1.017], [0.012, 1.436, 3.019], [1.999, 2.828, 3.019], [1.999, 4.208, 1.018], [0.026, 0.036, 5.022], [0.002, 1.417, 7.044], [1.999, 2.829, 7.044], [1.999, 4.208, 5.02], [0.015, 5.625, 1.029], [-0.001, 7.062, 3.019], [1.999, 8.483, 3.019], [1.999, 9.892, 1.004], [0.015, 5.625, 5.009], [0.101, 6.964, 7.044], [1.999, 8.483, 7.044], [1.999, 9.892, 5.034], [3.972, 0.036, 1.017], [3.986, 1.436, 3.019], [5.997, 2.83, 3.019], [5.997, 4.234, 1.009], [3.972, 0.036, 5.022], [3.996, 1.417, 7.044], [5.997, 2.832, 7.044], [5.997, 4.234, 5.029], [3.983, 5.625, 1.029], [3.999, 7.062, 3.019], [5.997, 8.482, 3.019], [5.997, 9.994, 1.111], [3.983, 5.625, 5.009], [3.897, 6.964, 7.044], [5.997, 8.49, 7.044], [5.997, 9.994, 4.927]]}}, "superlattice_before_relaxing": {"cell_A": [[7.996, 0.0, 0.0], [0.0, 11.308, 0.0], [0.0, 0.0, 32.084]], "symbols": ["Ge", "Ge", "Ge", "Ge", "Ge", "Ge", "Ge", "Ge", "Ge", "Ge", "Ge", "Ge", "Ge", "Ge", "Ge", "Ge", "Ge", "Ge", "Ge", "Ge", "Ge", "Ge", "Ge", "Ge", "Ge", "Ge", "Ge", "Ge", "Ge", "Ge", "Ge", "Ge", "Ge", "Ge", "Ge", "Ge", "Ge", "Ge", "Ge", "Ge", "Ge", "Ge", "Ge", "Ge", "Ge", "Ge", "Ge", "Ge", "Ge", "Ge", "Ge", "Ge", "Ge", "Ge", "Ge", "Ge", "Ge", "Ge", "Ge", "Ge", "Ge", "Ge", "Ge", "Ge", "Zn", "Se", "Zn", "Se", "Zn", "Se", "Zn", "Se", "Zn", "Se", "Zn", "Se", "Zn", "Se", "Zn", "Se", "Zn", "Se", "Zn", "Se", "Zn", "Se", "Zn", "Se", "Zn", "Se", "Zn", "Se", "Zn", "Se", "Cd", "Se", "Zn", "Se", "Zn", "Se", "Zn", "Se", "Zn", "Se", "Zn", "Se", "Zn", "Se", "Zn", "Se", "Zn", "Se", "Zn", "Se", "Zn", "Se", "Zn", "Se", "Zn", "Se", "Zn", "Se", "Zn", "Se", "Zn", "Se", "Cd", "Se"], "positions_A": [[0.0, 11.308, 0.999], [0.0, 1.414, 2.997], [1.999, 2.827, 2.997], [1.999, 4.241, 0.999], [0.0, 11.308, 4.995], [0.0, 1.414, 6.992], [1.999, 2.827, 6.992], [1.999, 4.241, 4.995], [0.0, 11.308, 8.99], [0.0, 1.414, 10.988], [1.999, 2.827, 10.988], [1.999, 4.241, 8.99], [0.0, 11.308, 12.986], [0.0, 1.414, 14.984], [1.999, 2.827, 14.984], [1.999, 4.241, 12.986], [0.0, 5.654, 0.999], [0.0, 7.068, 2.997], [1.999, 8.481, 2.997], [1.999, 9.895, 0.999], [0.0, 5.654, 4.995], [0.0, 7.068, 6.992], [1.999, 8.481, 6.992], [1.999, 9.895, 4.995], [0.0, 5.654, 8.99], [0.0, 7.068, 10.988], [1.999, 8.481, 10.988], [1.999, 9.895, 8.99], [0.0, 5.654, 12.986], [0.0, 7.068, 14.984], [1.999, 8.481, 14.984], [1.999, 9.895, 12.986], [3.998, 11.308, 0.999], [3.998, 1.414, 2.997], [5.997, 2.827, 2.997], [5.997, 4.241, 0.999], [3.998, 11.308, 4.995], [3.998, 1.414, 6.992], [5.997, 2.827, 6.992], [5.997, 4.241, 4.995], [3.998, 11.308, 8.99], [3.998, 1.414, 10.988], [5.997, 2.827, 10.988], [5.997, 4.241, 8.99], [3.998, 11.308, 12.986], [3.998, 1.414, 14.984], [5.997, 2.827, 14.984], [5.997, 4.241, 12.986], [3.998, 5.654, 0.999], [3.998, 7.068, 2.997], [5.997, 8.481, 2.997], [5.997, 9.895, 0.999], [3.998, 5.654, 4.995], [3.998, 7.068, 6.992], [5.997, 8.481, 6.992], [5.997, 9.895, 4.995], [3.998, 5.654, 8.99], [3.998, 7.068, 10.988], [5.997, 8.481, 10.988], [5.997, 9.895, 8.99], [3.998, 5.654, 12.986], [3.998, 7.068, 14.984], [5.997, 8.481, 14.984], [5.997, 9.895, 12.986], [0.026, 0.036, 16.999], [0.012, 1.436, 19.002], [1.999, 2.828, 19.002], [1.999, 4.208, 17.001], [0.026, 0.036, 21.004], [0.002, 1.417, 23.027], [1.999, 2.829, 23.027], [1.999, 4.208, 21.002], [0.015, 5.625, 17.011], [7.995, 7.062, 19.002], [1.999, 8.483, 19.002], [1.999, 9.892, 16.986], [0.015, 5.625, 20.992], [0.101, 6.964, 23.027], [1.999, 8.483, 23.027], [1.999, 9.892, 21.017], [3.972, 0.036, 16.999], [3.986, 1.436, 19.002], [5.997, 2.83, 19.002], [5.997, 4.234, 16.991], [3.972, 0.036, 21.004], [3.996, 1.417, 23.027], [5.997, 2.832, 23.027], [5.997, 4.234, 21.012], [3.983, 5.625, 17.011], [3.999, 7.062, 19.002], [5.997, 8.482, 19.002], [5.997, 9.994, 17.094], [3.983, 5.625, 20.992], [3.897, 6.964, 23.027], [5.997, 8.49, 23.027], [5.997, 9.994, 20.909], [0.026, 0.036, 25.05], [0.012, 1.436, 27.052], [1.999, 2.828, 27.052], [1.999, 4.208, 25.052], [0.026, 0.036, 29.055], [0.002, 1.417, 31.078], [1.999, 2.829, 31.078], [1.999, 4.208, 29.053], [0.015, 5.625, 25.062], [7.995, 7.062, 27.052], [1.999, 8.483, 27.052], [1.999, 9.892, 25.037], [0.015, 5.625, 29.043], [0.101, 6.964, 31.078], [1.999, 8.483, 31.078], [1.999, 9.892, 29.068], [3.972, 0.036, 25.05], [3.986, 1.436, 27.052], [5.997, 2.83, 27.052], [5.997, 4.234, 25.042], [3.972, 0.036, 29.055], [3.996, 1.417, 31.078], [5.997, 2.832, 31.078], [5.997, 4.234, 29.062], [3.983, 5.625, 25.062], [3.999, 7.062, 27.052], [5.997, 8.482, 27.052], [5.997, 9.994, 25.144], [3.983, 5.625, 29.043], [3.897, 6.964, 31.078], [5.997, 8.49, 31.078], [5.997, 9.994, 28.96]]}, "superlattice_after_relaxing": {"cell_A": [[7.996, 0.0, 0.0], [0.0, 11.308, 0.0], [0.0, 0.0, 32.084]], "symbols": ["Ge", "Ge", "Ge", "Ge", "Ge", "Ge", "Ge", "Ge", "Ge", "Ge", "Ge", "Ge", "Ge", "Ge", "Ge", "Ge", "Ge", "Ge", "Ge", "Ge", "Ge", "Ge", "Ge", "Ge", "Ge", "Ge", "Ge", "Ge", "Ge", "Ge", "Ge", "Ge", "Ge", "Ge", "Ge", "Ge", "Ge", "Ge", "Ge", "Ge", "Ge", "Ge", "Ge", "Ge", "Ge", "Ge", "Ge", "Ge", "Ge", "Ge", "Ge", "Ge", "Ge", "Ge", "Ge", "Ge", "Ge", "Ge", "Ge", "Ge", "Ge", "Ge", "Ge", "Ge", "Zn", "Se", "Zn", "Se", "Zn", "Se", "Zn", "Se", "Zn", "Se", "Zn", "Se", "Zn", "Se", "Zn", "Se", "Zn", "Se", "Zn", "Se", "Zn", "Se", "Zn", "Se", "Zn", "Se", "Zn", "Se", "Zn", "Se", "Cd", "Se", "Zn", "Se", "Zn", "Se", "Zn", "Se", "Zn", "Se", "Zn", "Se", "Zn", "Se", "Zn", "Se", "Zn", "Se", "Zn", "Se", "Zn", "Se", "Zn", "Se", "Zn", "Se", "Zn", "Se", "Zn", "Se", "Zn", "Se", "Cd", "Se"], "positions_A": [[0.025, 11.373, 1.119], [0.01, 1.605, 3.02], [1.999, 3.012, 3.056], [2.0, 4.251, 0.966], [-0.002, 11.455, 4.996], [0.001, 1.57, 6.991], [1.999, 2.985, 7.02], [1.999, 4.417, 5.039], [0.001, 11.466, 8.989], [0.001, 1.569, 10.983], [1.999, 2.98, 11.012], [1.999, 4.396, 9.016], [-0.0, 11.485, 12.985], [0.0, 1.463, 15.058], [1.998, 2.859, 14.891], [1.999, 4.417, 12.999], [0.013, 5.657, 1.106], [0.002, 7.242, 2.988], [2.0, 8.656, 3.008], [1.999, 9.943, 0.931], [-0.004, 5.818, 4.992], [-0.002, 7.227, 6.996], [1.999, 8.636, 7.016], [1.999, 10.046, 5.018], [0.001, 5.808, 8.988], [-0.0, 7.221, 10.983], [1.999, 8.634, 11.012], [1.999, 10.052, 9.013], [0.0, 5.827, 12.986], [-0.003, 7.12, 15.054], [1.998, 8.512, 14.895], [1.999, 10.073, 13.002], [3.973, 11.373, 1.119], [3.989, 1.605, 3.02], [5.997, 3.003, 3.013], [5.998, 4.28, 0.931], [4.001, 11.456, 4.996], [3.998, 1.57, 6.991], [5.997, 2.983, 7.013], [5.997, 4.398, 5.017], [3.997, 11.466, 8.989], [3.997, 1.569, 10.983], [5.997, 2.98, 11.011], [5.997, 4.396, 9.011], [3.998, 11.485, 12.985], [3.997, 1.463, 15.058], [5.996, 2.858, 14.898], [5.997, 4.416, 13.002], [3.986, 5.657, 1.107], [3.997, 7.242, 2.988], [5.997, 8.655, 3.045], [5.997, 10.034, 1.047], [4.003, 5.818, 4.992], [4.0, 7.227, 6.996], [5.997, 8.638, 7.039], [5.997, 10.041, 5.047], [3.997, 5.808, 8.988], [3.998, 7.221, 10.983], [5.997, 8.634, 11.013], [5.997, 10.056, 9.023], [3.997, 5.827, 12.986], [4.0, 7.12, 15.054], [5.996, 8.514, 14.879], [5.997, 10.075, 12.995], [0.001, -0.026, 16.929], [0.006, 1.277, 19.012], [1.998, 2.665, 18.971], [1.998, 4.164, 17.009], [0.026, -0.113, 21.008], [-0.002, 1.257, 23.033], [1.999, 2.665, 23.004], [1.999, 4.043, 20.979], [-0.002, 5.643, 16.934], [7.996, 6.909, 19.045], [1.998, 8.313, 19.017], [1.998, 9.796, 17.031], [0.019, 5.465, 21.01], [0.102, 6.814, 23.031], [1.999, 8.332, 23.009], [1.999, 9.748, 21.008], [3.995, -0.026, 16.929], [3.99, 1.277, 19.012], [5.996, 2.664, 19.002], [5.996, 4.154, 17.024], [3.972, -0.113, 21.008], [3.999, 1.257, 23.033], [5.997, 2.676, 23.009], [5.997, 4.08, 21.001], [3.998, 5.643, 16.934], [3.996, 6.909, 19.045], [5.996, 8.308, 18.963], [5.996, 9.798, 16.996], [3.978, 5.465, 21.01], [3.896, 6.814, 23.031], [5.997, 8.343, 22.968], [5.997, 9.85, 20.846], [0.023, -0.123, 25.058], [0.01, 1.287, 27.048], [2.0, 2.675, 27.015], [1.999, 4.054, 25.021], [0.022, -0.142, 29.03], [-0.0, 1.314, 31.044], [2.0, 2.8, 31.142], [1.999, 4.045, 29.014], [0.018, 5.474, 25.062], [7.999, 6.909, 27.047], [2.0, 8.331, 27.015], [1.999, 9.741, 25.015], [0.018, 5.451, 29.021], [0.098, 6.874, 31.032], [2.0, 8.459, 31.13], [1.999, 9.734, 29.016], [3.976, -0.123, 25.058], [3.989, 1.287, 27.048], [5.998, 2.681, 27.013], [5.997, 4.086, 25.014], [3.977, -0.142, 29.03], [4.0, 1.314, 31.044], [5.998, 2.805, 31.126], [5.997, 4.077, 29.012], [3.98, 5.474, 25.062], [3.996, 6.909, 27.047], [5.998, 8.319, 27.009], [5.997, 9.829, 25.103], [3.981, 5.451, 29.021], [3.901, 6.874, 31.032], [5.997, 8.474, 31.149], [5.997, 9.823, 28.908]]}, "run_times": ["r²SCAN+rVV10 relaxation of a strained layer in VASP, 2 runs (4 to 32 atoms): 87 to 1,947 s each on 16 vCPUs (AMD EPYC).", "r²SCAN and HSE06 levels of a strained layer in VASP, 2 runs (4 to 32 atoms): 281 to 2,491 s each on 16 vCPUs (AMD EPYC, Intel Xeon).", "r²SCAN levels of a strained layer, without and with spin–orbit coupling, in VASP, 2 runs (4 to 32 atoms): 74 to 461 s each on 16 vCPUs (AMD EPYC).", "r²SCAN relaxation of the superlattice in VASP (128 atoms): 3,131 s on 60 vCPUs (AMD EPYC)."]}